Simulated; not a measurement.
{"material": "amorphous Mg₁O₀.₆₁N₀.₂₆ on Si₃Ge", "family": "amorphous insulators on silicon, germanium and other cubic channels", "design": {"channel": "Si3Ge", "host": "Mg", "guest": null, "share": 0.4, "nitrogen": 0.3}, "what": "one periodic stack of amorphous Mg₁O₀.₆₁N₀.₂₆ and Si₃Ge(001), with two interfaces", "formula": "Mg85Ge24N26O62Si64", "method": "A stack is periodic, with two abrupt interfaces on Si₃Ge(001), and has no native oxide, interlayer, hydrogen or fixed charge. The insulator has just enough extra anions to take the electrons of the faces' cut bonds. The channel is an unstrained, ordered cell of eight atoms, and not a random alloy. The insulator was melted and quenched between the faces by the learned potential PET-MAD, with every mass set to 25 u, under restraints that keep the channel whole, its back bonds free of anions, the anions apart and the film unpolarised. Then r²SCAN relaxed it for up to about eight steps at one k-point, with the channel's inner planes held, and lined up the two sides by the potentials at their atoms. The insulator's edges are medians over 6 cells of the glass alone, which PET-MAD quenched and r²SCAN relaxed. They are from PBE0 with 1/ε∞ of exact exchange, in one snapshot of PET-MAD's zero-point and 300 K vibrations. The channel's edges are HSE06's at r²SCAN's lattice, with the valence edge raised as spin–orbit coupling raises r²SCAN's. The code is our DFT code, but for the channel's lattice and spin–orbit shift and the glass's ε∞, which are VASP's.", "check_against_measurements": {"summary": "This method failed its check, against internal photoemission from one group on 12 channels and photoemission from seven groups on silicon. Between channels, a change in the insulator's conduction edge over the channel's valence edge was 0.68 eV off (root mean square), where 0.5 was allowed and predicting no change gives 0.70. A change of insulator was 0.69 eV off for electrons, against 0.64, and 0.87 for holes, against 0.92. Without silica, both were about twice as far off as predicting no change. Against internal photoemission, the conduction edges of insulators other than silica lay 0.5 eV too low on silicon, on average, and 0.5 eV too high on germanium. Barriers for holes were 0.7 eV too high on average, and Al₂O₃'s and HfO₂'s on silicon 0.9 to 2.3 eV too high. Nine of the alloy channels weren't compared, SiGe among them. The channel's gap, which the barrier for electrons subtracts, is unchecked, as are the density, the permittivity and the bonds.", "properties": {}}, "caveats": ["The potential feels no long-range field, and it sets where the ions near the interface end up, and so the interface's dipole. Melting eight pairs again in r²SCAN moved their mean barriers by up to 0.7 eV, and the standard errors leave that out.", "A stack has a gap if r²SCAN gives it over 0.3 eV at its one k-point. The others are averaged in, and the mean is unsound if they are the majority.", "By our own rule, a cell is partly crystallised if its cations' strongest Bragg peak is over half a perfect crystal's. Glassy ones have 0.15 to 0.4 of it, and some lie between.", "The hybrid's gaps of these glasses can miss those of real films by about 2 eV either way. Silica's is 9.9 eV against a measured 8.9 (Afanas'ev and Stesmans, 2000)."], "against_photoemission": "This very pair wasn't compared. In the check's MgO on Si, the insulator's conduction edge over the channel's valence edge is 0.80 eV below one group's measured value, and the barrier for holes is 0.31 eV above what follows from that group's gap of the insulator. Nitrogen moves the valence edge, and this design may miss by another amount.", "this_stack": {"electron_barrier_ev": -0.231, "hole_barrier_ev": 2.57, "r2scan_gap_at_one_k_point_ev": 0.25}, "mean_of_all_stacks": {"electron_barrier_ev": 0.567, "hole_barrier_ev": 1.772, "percent_with_a_gap": 60.0}, "partly_crystallised": false, "strongest_bragg_peak_of_the_cations": 0.148, "mean_atom_of_the_channel_faces": {"bonds_to_insulator_anions": 2.0, "bonds_to_insulator_cations": 0.438, "bonds_along_the_face": 0.0, "share_with_under_four_bonds": 0.0}, "largest_force_left_ev_angstrom": 0.274, "quench_ps": 13.8, "structure_from_learned_potential": {"lattice_angstrom": [[10.99, 0.0, 0.0], [0.0, 10.99, 0.0], [0.0, 0.0, 33.57]], "sites_fractional": [["Si", 0.0226, 0.0072, 0.416], ["Si", 0.2388, 0.2221, 0.4102], ["Si", 0.0096, 0.5064, 0.4131], ["Si", 0.3102, 0.8035, 0.4165], ["Si", 0.5039, 0.0084, 0.4018], ["Si", 0.7021, 0.1973, 0.4179], ["Si", 0.5084, 0.5293, 0.407], ["Si", 0.7094, 0.7277, 0.4152], ["Ge", 0.1306, 0.3768, 0.3718], ["Si", 0.3751, 0.1297, 0.3647], ["Ge", 0.1346, 0.8716, 0.3729], ["Si", 0.3818, 0.6486, 0.3679], ["Ge", 0.615, 0.3628, 0.3731], ["Si", 0.8729, 0.1225, 0.3759], ["Ge", 0.6251, 0.868, 0.3664], ["Si", 0.872, 0.6292, 0.374], ["Si", 0.9971, 0.2493, 0.331], ["Ge", 0.2476, 0.9984, 0.3268], ["Si", 0.0009, 0.7497, 0.3308], ["Ge", 0.2554, 0.5065, 0.3292], ["Si", 0.4994, 0.2527, 0.3262], ["Ge", 0.7576, 0.001, 0.329], ["Si", 0.5025, 0.7534, 0.3241], ["Ge", 0.7491, 0.4981, 0.3306], ["Si", 0.1236, 0.1264, 0.2865], ["Si", 0.3764, 0.3736, 0.2865], ["Si", 0.1236, 0.6264, 0.2865], ["Si", 0.3764, 0.8736, 0.2865], ["Si", 0.6236, 0.1264, 0.2865], ["Si", 0.8764, 0.3736, 0.2865], ["Si", 0.6236, 0.6264, 0.2865], ["Si", 0.8764, 0.8736, 0.2865], ["Si", 0.9986, 0.0014, 0.2464], ["Si", 0.2514, 0.2486, 0.2464], ["Si", 0.9986, 0.5014, 0.2464], ["Si", 0.2514, 0.7486, 0.2464], ["Si", 0.4986, 0.0014, 0.2464], ["Si", 0.7514, 0.2486, 0.2464], ["Si", 0.4986, 0.5014, 0.2464], ["Si", 0.7514, 0.7486, 0.2464], ["Ge", 0.1236, 0.3736, 0.2055], ["Si", 0.3764, 0.1264, 0.2055], ["Ge", 0.1236, 0.8736, 0.2055], ["Si", 0.3764, 0.6264, 0.2055], ["Ge", 0.6236, 0.3736, 0.2055], ["Si", 0.8764, 0.1264, 0.2055], ["Ge", 0.6236, 0.8736, 0.2055], ["Si", 0.8764, 0.6264, 0.2055], ["Si", 0.9986, 0.2486, 0.1637], ["Ge", 0.2514, 0.0014, 0.1637], ["Si", 0.9986, 0.7486, 0.1637], ["Ge", 0.2514, 0.5014, 0.1637], ["Si", 0.4986, 0.2486, 0.1637], ["Ge", 0.7514, 0.0014, 0.1637], ["Si", 0.4986, 0.7486, 0.1637], ["Ge", 0.7514, 0.5014, 0.1637], ["Si", 0.1236, 0.1264, 0.1228], ["Si", 0.3764, 0.3736, 0.1228], ["Si", 0.1236, 0.6264, 0.1228], ["Si", 0.3764, 0.8736, 0.1228], ["Si", 0.6236, 0.1264, 0.1228], ["Si", 0.8764, 0.3736, 0.1228], ["Si", 0.6236, 0.6264, 0.1228], ["Si", 0.8764, 0.8736, 0.1228], ["Si", 0.9974, 0.0052, 0.0816], ["Si", 0.2545, 0.2475, 0.0826], ["Si", 0.0, 0.498, 0.083], ["Si", 0.2548, 0.7469, 0.0825], ["Si", 0.4993, 0.0046, 0.0813], ["Si", 0.7503, 0.251, 0.0792], ["Si", 0.4997, 0.5043, 0.0812], ["Si", 0.7507, 0.75, 0.0836], ["Ge", 0.1375, 0.3833, 0.0428], ["Si", 0.3744, 0.1248, 0.0389], ["Ge", 0.1195, 0.8655, 0.0435], ["Si", 0.3949, 0.6472, 0.0395], ["Ge", 0.6117, 0.3694, 0.038], ["Si", 0.8944, 0.1453, 0.0373], ["Ge", 0.6404, 0.8901, 0.0421], ["Si", 0.8645, 0.6138, 0.0445], ["Si", 0.0498, 0.2468, 0.996], ["Ge", 0.2214, 0.0097, 0.0003], ["Si", 0.9773, 0.7457, 0.0067], ["Ge", 0.2856, 0.4981, 0.0007], ["Si", 0.4641, 0.2699, 0.9937], ["Ge", 0.7921, 0.9955, 0.9968], ["Si", 0.5426, 0.7667, 0.9961], ["Ge", 0.7178, 0.5218, 0.9971], ["N", 0.2985, 0.7731, 0.6755], ["N", 0.5554, 0.8486, 0.6039], ["Mg", 0.1274, 0.3459, 0.5336], ["Mg", 0.7633, 0.5474, 0.7779], ["O", 0.7638, 0.4614, 0.9489], ["O", 0.7879, 0.0136, 0.9434], ["Mg", 0.1708, 0.1008, 0.4806], ["O", 0.0547, 0.1983, 0.5117], ["Mg", 0.7686, 0.4557, 0.4418], ["O", 0.3408, 0.0998, 0.818], ["O", 0.4534, 0.064, 0.6671], ["Mg", 0.0817, 0.7717, 0.4685], ["Mg", 0.3729, 0.3764, 0.4808], ["O", 0.1692, 0.3544, 0.8114], ["O", 0.3125, 0.1298, 0.905], ["Mg", 0.1755, 0.8586, 0.716], ["Mg", 0.9589, 0.8087, 0.5777], ["O", 0.5258, 0.389, 0.8988], ["Mg", 0.8094, 0.5615, 0.8992], ["N", 0.5106, 0.8484, 0.9535], ["O", 0.17, 0.017, 0.6867], ["N", 0.7211, 0.5282, 0.8383], ["Mg", 0.1348, 0.7934, 0.8646], ["N", 0.7524, 0.7558, 0.8993], ["Mg", 0.9503, 0.5906, 0.83], ["Mg", 0.5932, 0.0217, 0.6281], ["Mg", 0.8976, 0.3163, 0.5867], ["Mg", 0.8627, 0.0231, 0.6402], ["Mg", 0.7819, 0.3489, 0.8402], ["Mg", 0.5888, 0.6879, 0.9242], ["O", 0.4071, 0.4951, 0.4413], ["Mg", 0.4041, 0.7429, 0.7268], ["Mg", 0.3098, 0.4339, 0.7844], ["Mg", 0.3576, 0.8889, 0.4868], ["O", 0.7999, 0.6639, 0.7286], ["O", 0.0047, 0.5846, 0.6793], ["Mg", 0.9072, 0.8119, 0.9334], ["Mg", 0.2255, 0.3783, 0.7133], ["Mg", 0.7121, 0.7851, 0.6278], ["Mg", 0.6597, 0.7531, 0.71], ["Mg", 0.5514, 0.4642, 0.7053], ["Mg", 0.6932, 0.7132, 0.8423], ["Mg", 0.9127, 0.2785, 0.4824], ["O", 0.0239, 0.779, 0.7281], ["O", 0.2148, 0.5491, 0.7423], ["O", 0.9417, 0.5053, 0.7748], ["Mg", 0.2431, 0.6698, 0.7894], ["O", 0.0717, 0.2902, 0.7232], ["O", 0.9165, 0.1044, 0.6911], ["O", 0.074, 0.04, 0.7806], ["N", 0.9974, 0.9866, 0.5901], ["O", 0.89, 0.8598, 0.991], ["O", 0.5286, 0.6379, 0.6926], ["O", 0.7636, 0.9717, 0.5254], ["Mg", 0.8311, 0.4943, 0.7055], ["Mg", 0.6806, 0.1362, 0.8592], ["O", 0.7319, 0.813, 0.4556], ["Mg", 0.4583, 0.2258, 0.8874], ["Mg", 0.6984, 0.3501, 0.524], ["Mg", 0.4, 0.182, 0.6228], ["Mg", 0.1633, 0.9952, 0.5639], ["Mg", 0.9333, 0.5354, 0.6261], ["Mg", 0.701, 0.1197, 0.5627], ["O", 0.273, 0.0069, 0.5203], ["O", 0.8622, 0.2514, 0.7956], ["O", 0.8669, 0.7036, 0.6161], ["N", 0.2274, 0.4794, 0.5099], ["O", 0.9421, 0.4085, 0.4423], ["N", 0.5179, 0.3385, 0.6597], ["O", 0.2376, 0.4505, 0.6602], ["Mg", 0.6573, 0.9211, 0.9149], ["Mg", 0.5522, 0.4455, 0.8433], ["O", 0.4275, 0.65, 0.9008], ["N", 0.1345, 0.1319, 0.9752], ["Mg", 0.774, 0.0311, 0.7172], ["Mg", 0.2101, 0.2197, 0.8519], ["Mg", 0.2496, 0.5769, 0.4588], ["Mg", 0.1066, 0.0806, 0.6347], ["Mg", 0.9099, 0.7484, 0.6819], ["Mg", 0.3496, 0.4908, 0.5534], ["N", 0.5239, 0.1279, 0.5782], ["Mg", 0.1513, 0.4757, 0.8562], ["O", 0.8029, 0.9579, 0.7685], ["Mg", 0.0163, 0.3386, 0.7788], ["N", 0.6308, 0.5981, 0.4316], ["N", 0.6135, 0.6379, 0.9813], ["O", 0.0016, 0.6816, 0.9636], ["O", 0.2778, 0.8246, 0.763], ["N", 0.7562, 0.8884, 0.6745], ["Mg", 0.4627, 0.1937, 0.787], ["O", 0.6952, 0.4265, 0.7387], ["O", 0.0632, 0.1767, 0.889], ["Mg", 0.6648, 0.3224, 0.9293], ["O", 0.7656, 0.4909, 0.4983], ["Mg", 0.6315, 0.932, 0.7854], ["O", 0.5574, 0.838, 0.8319], ["Mg", 0.6946, 0.264, 0.7692], ["N", 0.6049, 0.0854, 0.4323], ["Mg", 0.087, 0.5828, 0.5343], ["O", 0.5468, 0.8417, 0.7424], ["O", 0.8567, 0.7409, 0.8152], ["O", 0.2677, 0.9281, 0.9544], ["O", 0.2873, 0.2395, 0.4562], ["N", 0.3592, 0.3687, 0.974], ["Mg", 0.3101, 0.9494, 0.6556], ["Mg", 0.1943, 0.6158, 0.676], ["Mg", 0.4186, 0.9942, 0.5603], ["O", 0.0401, 0.2423, 0.6261], ["Mg", 0.9101, 0.0745, 0.8972], ["O", 0.0393, 0.3458, 0.9581], ["Mg", 0.9611, 0.3212, 0.9046], ["O", 0.5345, 0.1976, 0.9572], ["N", 0.5958, 0.1197, 0.7436], ["Mg", 0.9578, 0.272, 0.6767], ["Mg", 0.1522, 0.3742, 0.6154], ["Mg", 0.5941, 0.5148, 0.5752], ["Mg", 0.8278, 0.6065, 0.5355], ["Mg", 0.521, 0.9849, 0.713], ["Mg", 0.0401, 0.6002, 0.7385], ["O", 0.1292, 0.1199, 0.4219], ["Mg", 0.618, 0.947, 0.473], ["O", 0.7424, 0.1372, 0.6203], ["O", 0.2412, 0.5803, 0.9544], ["N", 0.9685, 0.7273, 0.5226], ["Mg", 0.432, 0.0261, 0.94], ["Mg", 0.065, 0.5313, 0.9405], ["O", 0.6487, 0.6674, 0.5428], ["Mg", 0.446, 0.7102, 0.6432], ["Mg", 0.9317, 0.0757, 0.5359], ["Mg", 0.5998, 0.5666, 0.4925], ["O", 0.317, 0.328, 0.5885], ["N", 0.0189, 0.9022, 0.894], ["N", 0.5925, 0.2667, 0.8247], ["Mg", 0.338, 0.7546, 0.9425], ["O", 0.3834, 0.323, 0.7436], ["O", 0.826, 0.2244, 0.537], ["Mg", 0.4193, 0.7179, 0.8467], ["O", 0.5481, 0.0504, 0.8893], ["O", 0.3882, 0.5714, 0.8121], ["O", 0.7273, 0.4032, 0.5833], ["O", 0.5031, 0.8767, 0.5198], ["Mg", 0.868, 0.8615, 0.4897], ["N", 0.4158, 0.9144, 0.4302], ["Mg", 0.6866, 0.3123, 0.6346], ["O", 0.0825, 0.6078, 0.4384], ["Mg", 0.1533, 0.0276, 0.9159], ["Mg", 0.4587, 0.2733, 0.5543], ["O", 0.794, 0.2509, 0.892], ["O", 0.7472, 0.2743, 0.4575], ["O", 0.2585, 0.3741, 0.8893], ["N", 0.5122, 0.4164, 0.5234], ["O", 0.8128, 0.0233, 0.8501], ["Mg", 0.4865, 0.2211, 0.7039], ["N", 0.0249, 0.4568, 0.5761], ["N", 0.4336, 0.5878, 0.5965], ["N", 0.0068, 0.9536, 0.4636], ["Mg", 0.3796, 0.4782, 0.9186], ["Mg", 0.2217, 0.2652, 0.9352], ["Mg", 0.4303, 0.9743, 0.8511], ["O", 0.2736, 0.0418, 0.6066], ["Mg", 0.3944, 0.4438, 0.6328], ["Mg", 0.4804, 0.7311, 0.5629], ["Mg", 0.6571, 0.8522, 0.5492], ["N", 0.2636, 0.7566, 0.4624], ["N", 0.9811, 0.4958, 0.8845], ["O", 0.294, 0.8549, 0.8496], ["Mg", 0.0687, 0.1053, 0.726], ["O", 0.8413, 0.3957, 0.6573], ["Mg", 0.8742, 0.8595, 0.8578], ["Mg", 0.2308, 0.9654, 0.7985], ["O", 0.1249, 0.6462, 0.8313], ["Mg", 0.9057, 0.0739, 0.8009], ["Mg", 0.8877, 0.8066, 0.7633]]}, "structure_after_r2scan": {"lattice_angstrom": [[10.99, 0.0, 0.0], [0.0, 10.99, 0.0], [0.0, 0.0, 33.57]], "sites_fractional": [["Si", 0.017, 0.0032, 0.4144], ["Si", 0.2326, 0.2161, 0.4104], ["Si", 0.0022, 0.4973, 0.4144], ["Si", 0.3031, 0.7962, 0.4156], ["Si", 0.4953, 0.0022, 0.3993], ["Si", 0.6954, 0.1867, 0.4181], ["Si", 0.5049, 0.526, 0.406], ["Si", 0.712, 0.7212, 0.4143], ["Ge", 0.1275, 0.3738, 0.3726], ["Si", 0.3679, 0.1275, 0.3643], ["Ge", 0.1313, 0.8685, 0.3726], ["Si", 0.3775, 0.6444, 0.3678], ["Ge", 0.6076, 0.3564, 0.3737], ["Si", 0.8676, 0.1185, 0.3763], ["Ge", 0.6233, 0.8634, 0.366], ["Si", 0.8705, 0.6238, 0.374], ["Si", 0.9941, 0.2465, 0.331], ["Ge", 0.2443, 0.9955, 0.326], ["Si", 0.9988, 0.7455, 0.3302], ["Ge", 0.2525, 0.5032, 0.3291], ["Si", 0.4947, 0.2479, 0.3257], ["Ge", 0.7547, 0.9987, 0.3283], ["Si", 0.4996, 0.7494, 0.3239], ["Ge", 0.7452, 0.4947, 0.3307], ["Si", 0.1236, 0.1264, 0.2865], ["Si", 0.3764, 0.3736, 0.2865], ["Si", 0.1236, 0.6264, 0.2865], ["Si", 0.3764, 0.8736, 0.2865], ["Si", 0.6236, 0.1264, 0.2865], ["Si", 0.8764, 0.3736, 0.2865], ["Si", 0.6236, 0.6264, 0.2865], ["Si", 0.8764, 0.8736, 0.2865], ["Si", 0.9986, 0.0014, 0.2464], ["Si", 0.2514, 0.2486, 0.2464], ["Si", 0.9986, 0.5014, 0.2464], ["Si", 0.2514, 0.7486, 0.2464], ["Si", 0.4986, 0.0014, 0.2464], ["Si", 0.7514, 0.2486, 0.2464], ["Si", 0.4986, 0.5014, 0.2464], ["Si", 0.7514, 0.7486, 0.2464], ["Ge", 0.1236, 0.3736, 0.2055], ["Si", 0.3764, 0.1264, 0.2055], ["Ge", 0.1236, 0.8736, 0.2055], ["Si", 0.3764, 0.6264, 0.2055], ["Ge", 0.6236, 0.3736, 0.2055], ["Si", 0.8764, 0.1264, 0.2055], ["Ge", 0.6236, 0.8736, 0.2055], ["Si", 0.8764, 0.6264, 0.2055], ["Si", 0.9986, 0.2486, 0.1637], ["Ge", 0.2514, 0.0014, 0.1637], ["Si", 0.9986, 0.7486, 0.1637], ["Ge", 0.2514, 0.5014, 0.1637], ["Si", 0.4986, 0.2486, 0.1637], ["Ge", 0.7514, 0.0014, 0.1637], ["Si", 0.4986, 0.7486, 0.1637], ["Ge", 0.7514, 0.5014, 0.1637], ["Si", 0.1236, 0.1264, 0.1228], ["Si", 0.3764, 0.3736, 0.1228], ["Si", 0.1236, 0.6264, 0.1228], ["Si", 0.3764, 0.8736, 0.1228], ["Si", 0.6236, 0.1264, 0.1228], ["Si", 0.8764, 0.3736, 0.1228], ["Si", 0.6236, 0.6264, 0.1228], ["Si", 0.8764, 0.8736, 0.1228], ["Si", 0.9971, 0.0044, 0.0816], ["Si", 0.2538, 0.2483, 0.0825], ["Si", 0.9987, 0.4987, 0.0833], ["Si", 0.2542, 0.7466, 0.0825], ["Si", 0.4992, 0.0043, 0.0814], ["Si", 0.7487, 0.2508, 0.0794], ["Si", 0.4996, 0.504, 0.0808], ["Si", 0.7506, 0.7506, 0.0839], ["Ge", 0.133, 0.3822, 0.0427], ["Si", 0.3737, 0.1241, 0.0386], ["Ge", 0.1187, 0.8646, 0.0433], ["Si", 0.392, 0.646, 0.039], ["Ge", 0.6111, 0.3677, 0.0368], ["Si", 0.8904, 0.1443, 0.037], ["Ge", 0.6371, 0.887, 0.0423], ["Si", 0.8637, 0.6141, 0.0445], ["Si", 0.0455, 0.2449, 0.9966], ["Ge", 0.2193, 0.0102, 0.0008], ["Si", 0.9736, 0.7487, 0.0071], ["Ge", 0.281, 0.4954, 0.0011], ["Si", 0.4586, 0.2698, 0.9934], ["Ge", 0.7867, 0.9937, 0.9974], ["Si", 0.5404, 0.7619, 0.9969], ["Ge", 0.7187, 0.5219, 0.9974], ["N", 0.291, 0.7682, 0.6757], ["N", 0.5333, 0.845, 0.6003], ["Mg", 0.1227, 0.3364, 0.5363], ["Mg", 0.7549, 0.5497, 0.7775], ["O", 0.7665, 0.4605, 0.9491], ["O", 0.7783, 0.0115, 0.9439], ["Mg", 0.1564, 0.0887, 0.4816], ["O", 0.0476, 0.1887, 0.5145], ["Mg", 0.7597, 0.4405, 0.4392], ["O", 0.3177, 0.1047, 0.817], ["O", 0.4452, 0.0651, 0.6668], ["Mg", 0.07, 0.7672, 0.4674], ["Mg", 0.3625, 0.3701, 0.4797], ["O", 0.1557, 0.3568, 0.8118], ["O", 0.3056, 0.1205, 0.903], ["Mg", 0.1636, 0.8578, 0.7157], ["Mg", 0.9303, 0.8067, 0.5787], ["O", 0.5257, 0.4042, 0.9003], ["Mg", 0.8082, 0.5604, 0.8997], ["N", 0.5079, 0.8455, 0.9547], ["O", 0.1641, 0.0167, 0.6886], ["N", 0.7219, 0.5231, 0.8377], ["Mg", 0.1266, 0.7902, 0.8651], ["N", 0.7493, 0.7522, 0.8996], ["Mg", 0.9451, 0.5848, 0.83], ["Mg", 0.5874, 0.0144, 0.6282], ["Mg", 0.8851, 0.3173, 0.5854], ["Mg", 0.847, 0.0165, 0.6412], ["Mg", 0.7666, 0.3413, 0.8401], ["Mg", 0.5841, 0.6832, 0.9244], ["O", 0.4135, 0.4993, 0.4449], ["Mg", 0.3875, 0.759, 0.7276], ["Mg", 0.3035, 0.4282, 0.7848], ["Mg", 0.3434, 0.8865, 0.4861], ["O", 0.7941, 0.6701, 0.7283], ["O", 0.0005, 0.5758, 0.6808], ["Mg", 0.9019, 0.8116, 0.9335], ["Mg", 0.2148, 0.37, 0.7142], ["Mg", 0.6738, 0.769, 0.6344], ["Mg", 0.6565, 0.7646, 0.7115], ["Mg", 0.5862, 0.4791, 0.6915], ["Mg", 0.694, 0.7062, 0.8426], ["Mg", 0.9062, 0.2621, 0.4824], ["O", 0.0143, 0.7781, 0.7267], ["O", 0.2123, 0.5471, 0.7424], ["O", 0.9324, 0.5033, 0.771], ["Mg", 0.2427, 0.6654, 0.7908], ["O", 0.0562, 0.2885, 0.7231], ["O", 0.9094, 0.0972, 0.6911], ["O", 0.0567, 0.0328, 0.7809], ["N", 0.9915, 0.975, 0.5946], ["O", 0.8878, 0.8621, 0.9907], ["O", 0.569, 0.6536, 0.6747], ["O", 0.7746, 0.9595, 0.5354], ["Mg", 0.8458, 0.488, 0.7101], ["Mg", 0.6605, 0.1323, 0.8605], ["O", 0.7288, 0.803, 0.4565], ["Mg", 0.4356, 0.2502, 0.8933], ["Mg", 0.688, 0.3429, 0.5226], ["Mg", 0.39, 0.1739, 0.622], ["Mg", 0.1567, 0.9792, 0.5673], ["Mg", 0.9173, 0.5335, 0.6262], ["Mg", 0.6922, 0.113, 0.5619], ["O", 0.261, 0.9956, 0.5222], ["O", 0.85, 0.2501, 0.7946], ["O", 0.8473, 0.7086, 0.6236], ["N", 0.2143, 0.4711, 0.5089], ["O", 0.9344, 0.3969, 0.4427], ["N", 0.5134, 0.3406, 0.6581], ["O", 0.2314, 0.4419, 0.661], ["Mg", 0.6501, 0.9154, 0.9149], ["Mg", 0.5438, 0.4502, 0.8429], ["O", 0.4189, 0.6556, 0.9015], ["N", 0.1299, 0.1304, 0.9754], ["Mg", 0.7627, 0.0426, 0.7188], ["Mg", 0.1967, 0.2177, 0.8498], ["Mg", 0.2417, 0.5732, 0.4592], ["Mg", 0.0954, 0.0746, 0.6368], ["Mg", 0.9056, 0.7331, 0.6819], ["Mg", 0.3371, 0.4813, 0.5522], ["N", 0.5161, 0.1227, 0.5779], ["Mg", 0.1505, 0.4743, 0.8575], ["O", 0.7878, 0.9537, 0.7679], ["Mg", 0.0044, 0.3368, 0.7786], ["N", 0.6292, 0.5943, 0.4284], ["N", 0.6116, 0.6343, 0.9811], ["O", 0.9994, 0.6842, 0.9641], ["O", 0.2613, 0.822, 0.7636], ["N", 0.7056, 0.9144, 0.6736], ["Mg", 0.4495, 0.1898, 0.7868], ["O", 0.6903, 0.4325, 0.7373], ["O", 0.0561, 0.1807, 0.8903], ["Mg", 0.66, 0.3271, 0.9301], ["O", 0.7459, 0.4828, 0.4946], ["Mg", 0.6168, 0.924, 0.7863], ["O", 0.5617, 0.8155, 0.8289], ["Mg", 0.6798, 0.2707, 0.7687], ["N", 0.5968, 0.075, 0.4306], ["Mg", 0.0678, 0.5735, 0.5339], ["O", 0.5323, 0.8436, 0.7413], ["O", 0.8587, 0.7392, 0.8156], ["O", 0.2647, 0.9285, 0.9546], ["O", 0.283, 0.2302, 0.4562], ["N", 0.3528, 0.367, 0.9736], ["Mg", 0.3051, 0.9503, 0.6576], ["Mg", 0.1909, 0.6069, 0.6774], ["Mg", 0.4163, 0.9818, 0.5615], ["O", 0.0295, 0.2362, 0.6262], ["Mg", 0.8988, 0.0768, 0.8974], ["O", 0.0352, 0.3434, 0.9583], ["Mg", 0.9501, 0.3235, 0.9058], ["O", 0.5224, 0.2014, 0.9544], ["N", 0.5898, 0.1256, 0.7425], ["Mg", 0.9437, 0.2659, 0.6758], ["Mg", 0.1397, 0.3702, 0.617], ["Mg", 0.583, 0.5087, 0.5727], ["Mg", 0.8037, 0.6176, 0.5229], ["Mg", 0.5382, 0.9855, 0.7078], ["Mg", 0.0413, 0.6036, 0.7403], ["O", 0.1233, 0.115, 0.4218], ["Mg", 0.5846, 0.9145, 0.464], ["O", 0.7406, 0.1371, 0.618], ["O", 0.2366, 0.5775, 0.9543], ["N", 0.9551, 0.725, 0.5227], ["Mg", 0.4338, 0.025, 0.9425], ["Mg", 0.0589, 0.5314, 0.9426], ["O", 0.6321, 0.6618, 0.5387], ["Mg", 0.4313, 0.7115, 0.6385], ["Mg", 0.9266, 0.0748, 0.5448], ["Mg", 0.5747, 0.5498, 0.4876], ["O", 0.3018, 0.3209, 0.5873], ["N", 0.0113, 0.904, 0.8936], ["N", 0.5795, 0.2679, 0.825], ["Mg", 0.3352, 0.7561, 0.9448], ["O", 0.3601, 0.3055, 0.7452], ["O", 0.8181, 0.2199, 0.5369], ["Mg", 0.4173, 0.7252, 0.8473], ["O", 0.5366, 0.0384, 0.8899], ["O", 0.3837, 0.5666, 0.8137], ["O", 0.7168, 0.3989, 0.5823], ["O", 0.4951, 0.8719, 0.5164], ["Mg", 0.8606, 0.871, 0.4905], ["N", 0.4121, 0.905, 0.4292], ["Mg", 0.6768, 0.304, 0.6318], ["O", 0.0715, 0.6003, 0.4402], ["Mg", 0.1421, 0.0247, 0.9177], ["Mg", 0.4428, 0.2611, 0.5524], ["O", 0.7842, 0.2499, 0.8925], ["O", 0.7394, 0.2602, 0.4583], ["O", 0.2684, 0.3644, 0.8879], ["N", 0.4998, 0.4051, 0.5231], ["O", 0.7995, 0.0237, 0.8508], ["Mg", 0.4772, 0.2281, 0.7044], ["N", 0.0171, 0.4525, 0.5778], ["N", 0.4188, 0.5822, 0.5939], ["N", 0.0021, 0.949, 0.4619], ["Mg", 0.3743, 0.4855, 0.9198], ["Mg", 0.2069, 0.2622, 0.9344], ["Mg", 0.3835, 0.0047, 0.8608], ["O", 0.2643, 0.037, 0.6083], ["Mg", 0.3842, 0.438, 0.6315], ["Mg", 0.468, 0.722, 0.5585], ["Mg", 0.6448, 0.8478, 0.5486], ["N", 0.2531, 0.7523, 0.4617], ["N", 0.9818, 0.4967, 0.8858], ["O", 0.2838, 0.8577, 0.8492], ["Mg", 0.0581, 0.1033, 0.727], ["O", 0.8269, 0.3957, 0.6592], ["Mg", 0.8658, 0.8605, 0.8581], ["Mg", 0.2173, 0.9634, 0.7985], ["O", 0.1198, 0.6432, 0.8309], ["Mg", 0.8883, 0.0718, 0.8011], ["Mg", 0.8836, 0.8089, 0.7639]]}, "definitions": "The barrier for holes is the channel's valence edge less the insulator's, and that for electrons is the insulator's conduction edge less the channel's. By our own rule, the glass's valence edge passes over one filled level for every 20 anions, which in oxides usually puts it 0.2 to 0.7 eV under the highest, and with nitrogen can put it further. Its conduction edge passes over up to as many empty levels that are spread over fewer than ten atoms.", "run_times": ["r²SCAN and HSE06 on the channel's crystal in our DFT code (8 atoms): 120 s on 16 vCPUs (Intel Xeon).", "melt, quench and vibrations of the glass with PET-MAD, 6 runs (140 atoms): 3,152 to 3,461 s each on 4 vCPUs (AMD EPYC).", "r²SCAN relaxation of the glass in our DFT code, 6 runs (140 atoms): 93 to 361 s each on 16 vCPUs (AMD EPYC).", "levels of the glass in our DFT code, once with HSE06 and twice with dielectric-dependent PBE0, 6 runs (140 atoms): 344 to 725 s each on 16 vCPUs (AMD EPYC, Intel Xeon).", "melt and quench of the insulator on the channel with PET-MAD, 10 runs (261 atoms): 806 to 1,493 s each on 16 vCPUs (AMD EPYC, Intel Xeon).", "r²SCAN relaxation of the stack in our DFT code, 10 runs (261 atoms): 127 to 696 s each on 16 vCPUs (AMD EPYC, Intel Xeon)."]}